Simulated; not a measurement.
{"compound": "Y(thd)3(bipy)", "formula": "C43H65N2O6Y", "g_per_mol": 794.9, "ligands_with_charges_guessed_from_their_bond_lengths": {"thd": "CC(C)(C)C(=O)C=C([O-])C(C)(C)C, bound by 2 O in the start", "bipy": "c1ccnc(c1)-c1ccccn1, bound by 2 N in the start"}, "crystal": "This packing is hypothetical. The start is the measured structure of Dy(thd)3(bipy) (at 100 K, Qian et al., 2015, doi:10.1039/C5SC01245G; COD 1519646), with its Dy replaced by Y. A real crystal of the compound, if there is one, may pack or join in another way, which would probably make it less volatile. As it's used here, it's in P-1 and is made of molecules, with 2 C43H65N2O6Y in a primitive cell.", "method": "Plane-wave PAW DFT in VASP 6.6.1, at 520 eV, without spin–orbit coupling. rev-vdW-DF2 relaxed the crystal, with its cell and in its starting symmetry unless a mode at Γ proved clearly unstable, and the free molecule. r²SCAN-D4, r²SCAN+rVV10 and, in all but the dearest crystals, PBE0-D4 are single points on those structures. The compound is taken to stay this crystal and to evaporate whole: melting, other crystal forms, the loss of a ligand and decomposition weren't calculated, so a value doesn't show that it can be sublimed. Each molecule is in a cube that keeps it over 9 Å from its images, with a dipole correction. The crystal's k-mesh is 2×2×1 for its energies, in a primitive cell of 11.0×12.2×17.3 Å, and repeats over at least 10.5 Å for its relaxation. PBE0's exact exchange is cut off at 7 Å in both phases. No larger or smaller molecule was tried in the vapour. Every method shares rev-vdW-DF2's harmonic vibrations. The crystal has no thermal expansion or disorder, which overstates the entropy of sublimation and the pressure. The gas is ideal, with one conformer and any mirror image. Above its melting point the real pressure is the liquid's, which is lower. The vibrations come from finite differences, of 0.015 Å in the gas and 0.015 Å in the crystal, in a cell of 234 atoms at one k-point, with Phonopy and no dipole–dipole correction. Imaginary modes count as real, and none as under 8 cm⁻¹. By our own approximation, each group that can turn has a weak further spring, so that its entropy tends to a free rotor's and doesn't grow without limit.", "known_errors": ["In a check against measurements, rev-vdW-DF2 met our marks for enthalpies and temperatures, but missed our mark for changes between like compounds. They're mostly halides, carbonyls, cyclopentadienyls and β-diketonates, with no amide or alkoxide. Some vibrations, single points and gases' shapes were redone after its first scores.", "On 69 measured crystals the enthalpy's mean error was 13% in rev-vdW-DF2, 13% in r²SCAN-D4, 19% in r²SCAN+rVV10 and 11% in PBE0-D4, with biases of +8%, +3%, +17% and +3%. Part of that is the measurements', as two of one compound differ by 13% on average, in the 39 that have several. In rev-vdW-DF2 the change between 92 like pairs was off by 14 kJ/mol (81% of its mean size), with the right sign in 40 of the 53 changes of 10 kJ/mol or more.", "On 29, the kelvins at which a measured pressure is reached were off by 8%, 12%, 8% and 12%, in that order of methods, and the pressures by a mean 1.0, 1.6, 1.0 and 1.7 powers of ten. For the 16 metal-organics, hypothetical packings included, log10 of the calculated pressure over the measured one averaged +1.2, +1.9, +0.1 and +2.4, and 9 M(acac)3's entropies of sublimation were 12 to 20% too high, which r²SCAN+rVV10's high enthalpies offset.", "Hypothetical packings were off by 24% in 25 enthalpies and 15% in 6 temperatures, in rev-vdW-DF2. The worst temperature, ZrBr4's, was off by -44%.", "A second DFT program, our DFT code, repeated 44 early crystals' static energies on the same structures. It differed by a mean 1.5% in r²SCAN+rVV10, but was always lower in rev-vdW-DF2: by 4 to 7% for compounds with carbon, and by up to 18% for halides.", "In small crystals, 680 eV (six tested) or finer grids (five) moved the static energies by 0.6% at most. Another 3 Å on the least vacuum and the mesh's least repeat (eleven) moved them by up to 0.3%, or 2% in SbI3. A larger cell for the vibrations moved six crystals' entropies by up to 1.6%, and their lowest optical modes by up to 7%, but in 39 whose first cell had forces of over 0.04 eV/Å it moved the entropy by up to 6%, and in 17 of those a low mode by 10 to 58%. ", "For a random 30 early molecules of over 35 atoms, a longer search of the gas's shapes, from another seed, gained at most 0.6 kJ/mol (0.3% of the static energy). "], "spin": {"net_unpaired_electrons": "0", "about": "The lowest that was found in r²SCAN, for the molecule in its starting shape. It's held in both phases, with the crystal's molecules parallel.", "others_in_kJ_per_mol_above_it": {"2": 276}}, "sublimation": [{"change": "Y(thd)3(bipy), crystal → Y(thd)3(bipy), gas", "static_energy_kJ_per_mol": {"rev-vdW-DF2": 206.5, "r²SCAN-D4": 181.6, "r²SCAN+rVV10": 215.3, "PBE0-D4": 174.1, "range": "41.2 kJ/mol, 21% of their mean size"}, "enthalpy_at_298_K_kJ_per_mol": {"rev-vdW-DF2": 202.3, "r²SCAN-D4": 177.3, "r²SCAN+rVV10": 211.0, "PBE0-D4": 169.8, "range": "41.2 kJ/mol, 22% of their mean size"}, "entropy_at_298_K_and_1_bar_J_per_mol_K": 344, "zero_point_change_kJ_per_mol": -5.6}], "vapour_pressure_over_the_crystal": {"°C": [25, 175, 225, 275], "log10_Pa": {"r²SCAN-D4": [-8.1, 2.2, 4.3, 5.9], "r²SCAN+rVV10": [-14.0, 2.7], "PBE0-D4": [-6.8, 3.1, 5.1, 6.6]}, "K_at_which_it_is_133_Pa_(1_Torr)": {"rev-vdW-DF2": 510, "r²SCAN-D4": 446, "r²SCAN+rVV10": 532, "PBE0-D4": 427, "range": "105 K, 22% of their mean size"}}, "parts_of_the_first_static_energy_kJ_per_mol": {"parting_the_rigid_molecules_in_rev-vdW-DF2": 224.8, "their_relaxing_in_the_gas_in_rev-vdW-DF2": -18.2, "the_D4_term_of_r²SCAN-D4": 137.6, "the_D4_term_of_PBE0-D4": 219.2}, "in_rev-vdW-DF2": {"mean_bonds_Å": {"relaxed_crystal": {"Y–O": 2.316, "Y–N": 2.578}, "gas": {"Y–O": 2.304, "Y–N": 2.571}}, "crystal": {"density_g_per_cm3": 1.244, "short_contacts_between_molecules_Å": {"H···H": 2.03, "C···H": 2.69, "C···C": 3.38}, "lowest_optical_modes_at_Γ_cm-1": "28 30 32 34 39 40 40 42 43 46 47 48", "space_group": "P-1", "hall_symbol": "-P 1", "cell_Å_and_degrees": [10.988, 12.248, 17.271, 76.668, 85.754, 69.721], "fractional_sites": "Y 0.8919 0.5498 0.2352; O 0.7656 0.4332 0.2847; O 0.0315 0.3630 0.2909; O 0.7530 0.6653 0.3118; O 0.0197 0.5879 0.3212; O 0.9137 0.7290 0.1655; O 0.7091 0.6508 0.1518; N 0.9152 0.4307 0.1262; N 0.1047 0.5051 0.1559; C 0.9342 0.2951 0.0138; C 0.3533 0.4314 0.0929; C 0.8198 0.3319 0.0562; C 0.3213 0.5111 0.1432; C 0.0396 0.3252 0.0292; C 0.2585 0.3905 0.0734; C 0.9086 0.2335 0.3225; C 0.8740 0.7215 0.3938; C 0.6955 0.8530 0.1333; C 0.8145 0.4007 0.1112; C 0.1959 0.5452 0.1735; C 0.0275 0.3925 0.0867; C 0.1342 0.4298 0.1058; C 0.7852 0.3220 0.3132; C 0.0258 0.2581 0.3104; C 0.7580 0.7205 0.3654; C 0.9990 0.6529 0.3722; C 0.8280 0.8323 0.1465; C 0.6425 0.7625 0.1372; C 0.6890 0.1604 0.3827; C 0.5758 0.3756 0.3858; C 0.5887 0.3091 0.2583; C 0.2685 0.2024 0.3088; C 0.1633 0.0769 0.2615; C 0.1630 0.0770 0.4074; C 0.5476 0.7008 0.4167; C 0.5558 0.8952 0.3323; C 0.6339 0.8305 0.4731; C 0.2441 0.5818 0.3805; C 0.1111 0.5902 0.5045; C 0.1147 0.7800 0.4103; C 0.8024 0.0141 0.1987; C 0.8427 0.0171 0.0528; C 0.0199 0.8985 0.1542; C 0.4171 0.9277 0.1076; C 0.4792 0.7427 0.0532; C 0.4417 0.7310 0.1995; C 0.6619 0.2892 0.3359; C 0.1558 0.1535 0.3223; C 0.6253 0.7867 0.3982; C 0.1171 0.6518 0.4162; C 0.8737 0.9401 0.1376; C 0.4954 0.7937 0.1239; H 0.9417 0.2460 0.9673; H 0.4511 0.4013 0.0687; H 0.7350 0.3100 0.0460; H 0.3920 0.5460 0.1597; H 0.1281 0.2995 0.9944; H 0.2809 0.3297 0.0331; H 0.9150 0.1408 0.3437; H 0.8680 0.7707 0.4397; H 0.6309 0.9453 0.1190; H 0.7264 0.4351 0.1446; H 0.1661 0.6057 0.2143; H 0.5962 0.1453 0.3985; H 0.7426 0.1425 0.4384; H 0.7449 0.0946 0.3480; H 0.5551 0.4686 0.3534; H 0.6235 0.3639 0.4426; H 0.4837 0.3585 0.3995; H 0.4959 0.2932 0.2719; H 0.6459 0.2489 0.2202; H 0.5675 0.4020 0.2251; H 0.3617 0.1285 0.3206; H 0.2610 0.2638 0.3479; H 0.2688 0.2525 0.2470; H 0.1576 0.1301 0.2000; H 0.0837 0.0401 0.2697; H 0.2559 0.0015 0.2683; H 0.2586 0.0058 0.4182; H 0.0881 0.0345 0.4178; H 0.1500 0.1320 0.4517; H 0.5941 0.6236 0.4651; H 0.5413 0.6668 0.3642; H 0.4488 0.7473 0.4359; H 0.4535 0.9343 0.3488; H 0.5595 0.8690 0.2752; H 0.6012 0.9644 0.3242; H 0.6832 0.8971 0.4617; H 0.6855 0.7564 0.5218; H 0.5352 0.8739 0.4938; H 0.2464 0.4916 0.3793; H 0.3269 0.5741 0.4163; H 0.2575 0.6271 0.3191; H 0.0221 0.6372 0.5337; H 0.1947 0.5876 0.5375; H 0.1149 0.4976 0.5102; H 0.0287 0.8331 0.4390; H 0.1162 0.8272 0.3478; H 0.2012 0.7773 0.4404; H 0.6966 0.0500 0.1888; H 0.8372 0.0897 0.1945; H 0.8214 0.9587 0.2597; H 0.7374 0.0561 0.0417; H 0.8820 0.0903 0.0443; H 0.8861 0.9644 0.0076; H 0.0500 0.9770 0.1488; H 0.0779 0.8455 0.1124; H 0.0436 0.8429 0.2147; H 0.4461 0.9770 0.0518; H 0.4269 0.9680 0.1565; H 0.3133 0.9411 0.1020; H 0.5376 0.6471 0.0632; H 0.5102 0.7899 0.9970; H 0.3764 0.7532 0.0466; H 0.3406 0.7396 0.1889; H 0.4413 0.7720 0.2499; H 0.5015 0.6360 0.2167"}, "gas": {"Y(thd)3(bipy)": {"search": "The learned potential OrbMol-v2 relaxed 32 shaken starts, with any groups turned, and no other isomer tried. DFT relaxed the shape that it has in the crystal's start, and the potential's lowest. The second ended lower, by 4.0 kJ/mol.", "ligand_atoms_at_bonding_distance": "Y has 2 N and 6 O", "dipole_D": 6.31, "symmetry_within_0.3_Å": {"symmetry_number": 1, "is_chiral": true}, "lowest_modes_cm-1": "14 16 18 19 24 25 27 32 32 35 38 39", "structure_Å": "Y 0.118 -0.025 0.079; O -0.797 -1.389 -1.526; O -1.441 -1.402 1.154; O -0.435 1.505 -1.533; O -1.363 1.422 1.059; O 1.590 1.652 0.660; O 1.927 -0.241 -1.321; N 1.258 -2.254 0.699; N 0.825 -0.355 2.520; C 1.892 -4.891 1.319; C 1.252 -0.695 5.248; C 1.765 -4.491 -0.008; C 0.850 0.541 4.745; C 1.712 -3.950 2.330; C 1.442 -1.754 4.366; C -2.232 -2.950 -0.461; C -2.044 2.978 -0.601; C 3.022 1.866 -1.220; C 1.444 -3.159 -0.269; C 0.655 0.664 3.370; C 1.401 -2.627 1.988; C 1.214 -1.556 2.997; C -1.605 -2.382 -1.583; C -2.123 -2.430 0.850; C -1.203 2.517 -1.637; C -2.098 2.399 0.680; C 2.450 2.316 -0.013; C 2.754 0.609 -1.799; C -2.848 -4.099 -3.053; C -2.385 -1.767 -3.856; C -0.499 -3.401 -3.568; C -2.556 -2.465 3.334; C -2.520 -4.615 2.051; C -4.411 -2.974 1.727; C -1.414 2.173 -4.092; C 0.270 3.796 -3.170; C -2.170 4.370 -3.149; C -4.038 1.721 2.058; C -3.931 4.108 1.290; C -2.310 3.278 3.008; C 1.554 4.463 0.868; C 3.787 4.504 -0.269; C 3.542 3.366 1.952; C 4.501 1.161 -3.616; C 4.130 -1.191 -2.839; C 2.349 -0.002 -4.162; C -1.854 -2.935 -3.002; C -2.899 -3.123 1.992; C -1.155 3.232 -3.004; C -3.099 2.903 1.740; C 2.850 3.669 0.609; C 3.454 0.168 -3.100; H 2.129 -5.927 1.570; H 1.422 -0.834 6.317; H 1.903 -5.192 -0.832; H 0.693 1.400 5.399; H 1.808 -4.250 3.373; H 1.770 -2.722 4.743; H -2.880 -3.809 -0.611; H -2.692 3.823 -0.808; H 3.744 2.509 -1.711; H 1.324 -2.785 -1.288; H 0.348 1.607 2.915; H -3.838 -3.806 -2.670; H -2.493 -4.967 -2.475; H -2.977 -4.426 -4.098; H -1.682 -0.924 -3.833; H -3.358 -1.415 -3.475; H -2.522 -2.093 -4.900; H 0.234 -2.582 -3.536; H -0.616 -3.727 -4.614; H -0.103 -4.254 -2.990; H -2.791 -1.391 3.325; H -1.484 -2.565 3.565; H -3.131 -2.948 4.141; H -2.797 -5.149 1.130; H -3.039 -5.101 2.894; H -1.434 -4.737 2.200; H -4.984 -3.435 2.548; H -4.709 -3.460 0.786; H -4.692 -1.911 1.667; H -2.429 1.754 -4.000; H -0.693 1.348 -4.002; H -1.318 2.628 -5.092; H 0.389 4.230 -4.177; H 1.020 3.005 -3.028; H 0.468 4.592 -2.432; H -1.997 5.171 -2.412; H -3.205 4.010 -3.036; H -2.079 4.817 -4.152; H -4.633 1.443 1.172; H -4.734 1.995 2.867; H -3.453 0.843 2.368; H -3.296 4.978 1.057; H -4.618 4.402 2.099; H -4.541 3.875 0.403; H -1.593 4.091 2.802; H -1.755 2.408 3.386; H -3.001 3.620 3.795; H 1.037 4.696 -0.077; H 1.789 5.412 1.378; H 0.862 3.882 1.493; H 3.333 4.729 -1.248; H 4.000 5.464 0.230; H 4.750 3.998 -0.440; H 3.787 4.306 2.473; H 4.477 2.805 1.796; H 2.883 2.766 2.598; H 4.054 2.139 -3.856; H 4.955 0.769 -4.541; H 5.311 1.318 -2.886; H 3.396 -1.924 -2.478; H 4.925 -1.096 -2.081; H 4.585 -1.571 -3.768; H 1.877 0.966 -4.398; H 1.565 -0.681 -3.796; H 2.776 -0.413 -5.092"}}}, "doubts": ["Some of these results are doubtful; see the notes after them."], "notes_on_the_results": {"doubts": ["Free Y(thd)3(bipy) has 1 mode under 15 cm⁻¹ in size. Unless it's only a group's turning, such a mode swings too far in the harmonic model, and each may overstate the pressure two to four times."]}, "run_times": ["r²SCAN single point on a molecule, to choose its spin, in VASP, 2 runs (117 atoms): 146 to 981 s each on 32 vCPUs (AMD EPYC, Intel Xeon).", "rev-vdW-DF2 relaxation of a crystal and its cell in VASP (234 atoms): 844 s on 32 vCPUs (AMD EPYC).", "rev-vdW-DF2 force constants of a crystal by finite differences in VASP, 18 runs (234 atoms): 2,003 to 4,229 s each on 32 vCPUs (AMD EPYC, Intel Xeon).", "phonons and free energies from the force constants, in Phonopy (234 atoms): 12 s on 4 vCPUs (AMD EPYC).", "single points on a crystal, up to r²SCAN+rVV10, in VASP (234 atoms): 1,556 s on 32 vCPUs (AMD EPYC).", "single points on a crystal, up to PBE0, in VASP (234 atoms): 11,350 s on 32 vCPUs (AMD EPYC).", "rev-vdW-DF2 single point on a molecule in its crystal's shape, in VASP (117 atoms): 327 s on 32 vCPUs (AMD EPYC).", "a search of a molecule's shapes, with the learned potential OrbMol-v2 (117 atoms): 814 s on 8 vCPUs (AMD EPYC).", "rev-vdW-DF2 relaxation of a molecule in VASP, 2 runs (117 atoms): 2,269 to 7,021 s each on 32 vCPUs (AMD EPYC).", "rev-vdW-DF2 force constants of a molecule by finite differences in VASP, 51 runs (117 atoms): 1,633 to 4,956 s each on 32 vCPUs (AMD EPYC, Intel Xeon).", "single points on a molecule, up to r²SCAN+rVV10, in VASP (117 atoms): 1,327 s on 32 vCPUs (AMD EPYC).", "single points on a molecule, up to PBE0, in VASP (117 atoms): 2,530 s on 32 vCPUs (AMD EPYC)."]}